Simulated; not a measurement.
{"formula": "MgMn5Cr(PO4)6", "space_group": "P1", "property": "refractive index and optical absorption", "method": {"name": "r²SCAN+U by independent particles, moved to HSE06's gap, without excitons, local fields, phonons or spin–orbit coupling", "program": "dft", "known_error": "We have no test on magnets, and in our tests on 54 other crystals with direct gaps over 1.2 eV, it missed the refractive index measured below the gap by 3% on average."}, "notes": ["The onsets share the error of HSE06's gap. In our tests on 44 magnetic insulators of 3d metals, HSE06 missed the measured gap, mostly an edge of absorption, by 0.7 eV on average, and was usually too wide.", "Coordinates of k are in the reciprocal axes of the conventional cell.", "The remaining notes are on the crystal's structure and ground state.", "In our tests on oxides, the gap in r²SCAN with a U missed measured ones by 0.5 eV on average, and was about as often too wide as too narrow.", "r²SCAN+U can choose the wrong magnetic order, or give one to a crystal that really has none."], "caution": "Some of these results are doubtful; see the notes after them.", "structure": {"cell": {"a": 8.319, "b": 8.613, "c": 8.599, "alpha": 60.48, "beta": 60.38, "gamma": 87.64}, "sites": [["Mg", "1a", -0.0012, 0.0026, -0.0065], ["Mn", "1a", 0.1919, 0.7808, 0.21], ["Mn", "1a", 0.2598, 0.1632, 0.4617], ["Mn", "1a", 0.3196, 0.4906, 0.7919], ["Mn", "1a", 0.7417, 0.6057, 0.5185], ["Mn", "1a", 0.8035, 0.9692, 0.7966], ["Cr", "1a", 0.6782, 0.281, 0.2157], ["P", "1a", 0.0082, 0.0964, 0.2954], ["P", "1a", 0.4763, 0.1731, 0.71], ["P", "1a", 0.5044, 0.5909, -0.0078], ["P", "1a", 0.526, 0.8964, 0.2776], ["P", "1a", 1.009, 0.393, 0.7107], ["P", "1a", 0.9893, 0.666, 0.0135], ["O", "1a", -0.0057, 0.8621, 0.8434], ["O", "1a", 0.0436, 0.2151, 0.704], ["O", "1a", 0.0115, 0.0674, 0.487], ["O", "1a", 0.1832, 0.2474, 0.0947], ["O", "1a", 0.1764, 0.635, 0.8881], ["O", "1a", 0.1932, 0.4827, 0.6669], ["O", "1a", 0.2779, 0.0418, 0.9013], ["O", "1a", 0.3271, 0.6507, 0.0941], ["O", "1a", 0.3609, 0.8425, 0.2679], ["O", "1a", 0.4828, 0.4021, 0.1751], ["O", "1a", 0.4843, 0.2022, 0.5147], ["O", "1a", 0.4953, 0.061, 0.3065], ["O", "1a", 0.5052, 0.3643, 0.6818], ["O", "1a", 0.5114, 0.5621, 0.8249], ["O", "1a", 0.5429, 0.7384, 0.4534], ["O", "1a", 0.6374, 0.0966, 0.732], ["O", "1a", 0.6914, 0.7284, 0.8741], ["O", "1a", 0.7213, 0.9594, 0.0658], ["O", "1a", 0.8196, 0.1268, 0.3174], ["O", "1a", 0.8364, 0.3332, 0.9288], ["O", "1a", 0.8128, 0.5104, 0.1472], ["O", "1a", 0.9773, 0.5279, 0.534], ["O", "1a", 0.986, 0.7167, 0.1688], ["O", "1a", 1.004, 0.909, 0.3028]], "relaxed_in": "r²SCAN+U (U = 1.7 eV on Mn and 1 eV on Cr)", "starting_structure": "a calculated one from the Materials Project"}, "values": {"refractive_index_at_long_wavelengths": 1.79, "electronic_permittivity": 3.19, "refractive_index_at_589_nm": 1.88, "refractive_index_at_589_nm_by_polarisation": {"at 41° from b": 1.8, "at 5° from c": 1.87, "at 36° from a": 1.95}, "birefringence_at_long_wavelengths": 0.115, "birefringence_at_589_nm": 0.151, "abbe_number": null, "onset_of_direct_absorption_at_1_per_μm_eV": 2.53, "onset_above_band_gap_eV": 0.07, "onset_of_direct_absorption_at_10_per_μm_eV": 2.78, "direct_absorption_at_589_nm_per_μm": 0, "efficiency_of_an_ideal_solar_cell_0.5_μm_thick_by_direct_absorption_percent": 11.3}, "ground_state": {"method": "r²SCAN+U", "program": "dft", "energy_above_hull_meV_per_atom": 47, "magnetic_order": "ferrimagnetic"}, "notes_on_the_results": {"notes": ["Every transition is moved up by 1.40 eV, which makes the least direct gap 2.53 eV, as in HSE06. The band gap in HSE06 is 2.46 eV, and without phonons nothing is absorbed between the two.", "The transition across r²SCAN+U's least direct gap, at a point near k = (0.03, 0.08, 0.35), is weak: its Kane energy 2|p|²/m is 0.07 eV, as a mean over polarisations. No transition at that point up to 3.0 eV higher has a mean Kane energy of 1 eV.", "The polarisations' onsets lie close together: their spread, from where one reaches 1 per μm to where all do, is 0.05 eV.", "Up to 10 eV, the mean ε₂, smoothed by 0.1 eV, has peaks of 1.3 at 2.9 eV, 0.82 at 3.9 eV and 1.9 at 6.8 eV.", "The mean index rises by 0.2584 from 656 to 486 nm, for an Abbe number of 3.4, which doesn't count, since the crystal absorbs at or near those wavelengths.", "Sunlight (AM1.5G) offers 6.7 mA/cm² above the band gap of 2.46 eV, of which a film 500 nm thick on a mirror, with no reflection at its front, absorbs 5.7 by direct transitions. With only the radiative loss of a perfect absorber with that gap, a film's efficiency would be 11.3%. That is as uncertain as the absorption near the edge.", "The shift exceeds the gap that it corrects, so the strength of the absorption near the edge is uncertain. Where that absorption is strong, the index is uncertain too, even at long wavelengths. In a magnet one shift for all transitions is crude, and those within an ion's own shell, which colour many such crystals, are missing."]}, "run_times": {"this_property": ["HSE06 single point with band energies (37 atoms, 3×3×3 k-mesh, bands at 9 k-points, spin-polarised): 2.0 min on 32 vCPUs (AMD EPYC).", "r²SCAN+U single point with independent-particle optics (37 atoms, 144 k-points, 36-point k-mesh for the optics, 268 bands, k·p interpolation between the k-points, spin-polarised): 3.5 min on 16 vCPUs (AMD EPYC).", "r²SCAN+U single point with independent-particle optics (37 atoms, 144 k-points, 1 k-point for the optics, 76 empty bands, spin-polarised): 9.6 min on 16 vCPUs (Intel Xeon).", "Together these used 4.6 vCPU-hours."]}}